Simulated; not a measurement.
{"formula": "Ir0.25Rh0.75O2", "space_group": "P4_2/mnm", "property": "random alloy", "of": {"alloy": "Ir1-xRhxO2", "x": 0.75}, "method": {"name": "r²SCAN on a special quasirandom cell of 60 atoms, at 0 K and without the entropy of mixing", "program": "The DFT code, and icet 4.0 for the arrangement", "known_error": "We have no test on such alloys, and in our tests on eight alloys of two metals, the mixing energy missed the measured or fitted one by 17 meV per atom on average, and by 48 in Cu–Au."}, "notes": ["In our tests on metals, r²SCAN made strong magnets' moments 14% too large on average, and gave moments to many that have no magnetic order, which can also shift a mixing energy.", "Without a U, r²SCAN's gap in a compound with moments on an open d shell can be several times too narrow, or missing.", "The distances are means over each shared site's 6 nearest atoms.", "The formation energy is relative to fcc Rh, fcc Ir and O₂ molecules."], "structure": {"cell": {"a": 4.492, "c": 3.106}, "sites": [[{"Ir": 0.25, "Rh": 0.75}, "2a", 0, 0, 0], ["O", "4f", 0.3069, 0.3069, 0]], "relaxed_in": "r²SCAN", "starting_structure": "one between the relaxed IrO2 and RhO2, both begun in the structure of IrO2, which is a measured one from the Crystallography Open Database"}, "values": {"mixing_energy_meV_per_atom": -14.3, "interaction_parameter_eV_per_shared_site": -0.228, "formation_energy_eV_per_atom": -0.968, "net_spin_moment_μB_per_atom": 0.11, "mean_sizes_of_spin_moments_in_atomic_spheres_μB": {"Rh": 0.22, "Ir": 0.17, "O": 0.08}, "density_g_per_cm3": 8.33, "volume_Å3_per_atom": 10.45, "volume_above_vegards_law_percent": 0.0, "mean_nearest_neighbour_distances_Å": {"Ir–O": 1.96, "Rh–O": 1.97}}, "ground_state": {"method": "r²SCAN", "program": "dft", "energy_above_hull_meV_per_atom": 5}, "notes_on_the_results": {"notes": ["Among measured and predicted phases the hull is of Rh2IrO6 (P4_2/mnm) and RhO2 (P4_2/mnm), and lies 19 meV per atom below the end members in this structure, from which the mixing energy is taken.", "The mixing energy takes the end members on the cell's own k-points, and would be −14.0 meV per atom with them on their usual meshes. In our tests on small cells of metals, the k-points left errors of up to 4 meV per atom in the mixing energy.", "The cell's spins were started in the ferromagnetic order that was found for RhO2. No other start was tried, so a lower state may exist, and a real alloy's spins may be disordered. The mixing energy is taken from each end member's own lowest state, which for IrO2 has no moments.", "Spin–orbit coupling is left out, though it is strong on Ir and Rh, and can change or remove the moments, and with them the order and any gap.", "The structure is the supercell's average, in IrO2's symmetry, and the atoms lie up to 0.03 Å from its sites. A learned potential took the relaxation's first steps, and DFT finished it."]}, "run_times": {"this_property": ["r²SCAN single point, 10 runs: from 3 s (6 atoms, 432 k-points, light settings) to 11 s (12 atoms, 216 k-points, spin-polarised, light settings) on 4 vCPUs, summing to 68 s.", "r²SCAN single point (12 atoms, 216 k-points, spin-polarised, light settings): 6 s on 16 vCPUs (AMD EPYC).", "r²SCAN relaxation, 2 runs (6 atoms, 588 k-points, spin-polarised): 7 s (5 steps) and 7 s (6 steps) on 16 vCPUs (AMD EPYC).", "r²SCAN single point with band energies (6 atoms, 648 k-points, bands at 312 k-points): 10 s on 4 vCPUs (Intel Xeon).", "r²SCAN single point with density of states (6 atoms, 441 k-points, 3,528-point k-mesh for the density of states): 6 s on 4 vCPUs (AMD EPYC).", "r²SCAN+SOC single point with density of states (6 atoms, 441 k-points, 3,528-point k-mesh for the density of states): 8 s on 16 vCPUs (AMD EPYC).", "The learned potential PET-MAD, first guess at the structure, which DFT may not use (6 atoms): 14 s on 4 vCPUs (Intel Xeon).", "r²SCAN single point, 10 runs: from 4 s (6 atoms, 432 k-points, light settings) to 15 s (6 atoms, 1,408 k-points) on 4 vCPUs (AMD EPYC), summing to 89 s.", "r²SCAN single point, 5 runs: from 8 s (12 atoms, 216 k-points, spin-polarised, light settings) to 8.4 min (60 atoms, 168 k-points, spin-polarised) on 16 vCPUs (AMD EPYC), summing to 9.5 min.", "r²SCAN relaxation, 2 runs (6 atoms, 588 k-points): 8 s (6 steps) and 11 s (spin-polarised, 5 steps) on 4 vCPUs (AMD EPYC).", "r²SCAN relaxation, 2 runs (spin-polarised, 4 steps): 15 s (12 atoms, 704 k-points) and 10 min (60 atoms, 80 k-points) on 16 vCPUs.", "r²SCAN single point with band energies (6 atoms, 1,408 k-points, bands at 328 k-points, spin-polarised): 8 s on 16 vCPUs (AMD EPYC).", "The learned potential PET-OMat, relaxations of the shaken end members, with the choice of their supercell (60 atoms): 27 s on 4 vCPUs (Intel Xeon).", "icet and the learned potential PET-OMat, search for a special quasirandom structure, and its relaxation to start DFT from (60 atoms): 21 s on 4 vCPUs (Intel Xeon).", "Together these used 5.7 vCPU-hours.", "Of these, the runs added for a random alloy's supercell (methods run: r²SCAN, a learned potential) used 5.7 vCPU-hours.", "A calculation may also rest on runs that weren't added for it.", "Its runs, timed or not, include those on its pure end members."]}}